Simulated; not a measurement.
{"formula": "Ca2MgPtO6", "space_group": "P2_1/c", "property": "phonon spectrum", "method": {"name": "harmonic phonons by finite displacements in r²SCAN", "program": "The DFT code for the forces and phonopy 4.13 for the interpolation, with our own scripts for the force constants and sums", "known_error": "In our tests on crystals that r²SCAN makes magnetic metals, the highest optical frequency at Γ, without any longitudinal shift, was typically 4% from the measured one and at worst 19% (12 crystals), but it gave a stable ferromagnet (hcp Co) a large imaginary mode in two programs."}, "notes": ["The force constants are from frozen waves at 8 distinct wavevectors, on a superlattice that is at least 10 Å across.", "The electrons are smeared by 0.15 eV, which weakens any anomaly that comes from the Fermi surface.", "The sums over the modes are given whether or not the crystal survives to each temperature, and leave out anharmonicity, thermal expansion, the electrons' part and the spins' part.", "The k-points can move a metal's low modes far: in our tests a denser mesh raised one by half in one metal, and made a large imaginary one real in another.", "The spectrum is that of this magnetic state, and weak moments that the real metal lacks could hide an instability.", "An instability that the Fermi surface causes between the calculated wavevectors could be missed, as could a weak one to a uniform strain.", "The Debye temperature is that of a Debye spectrum with the same mean frequency, and can lie far from the usual one, which rests on the sound waves.", "The dispersion's lines are in the reciprocal axes of the conventional cell, and run from Γ up to the wave that doubles the primitive cell. A point with * is interpolated, which is least sure for the lowest branches, and can make a real mode imaginary.", "Wavevectors q are in the reciprocal axes of the conventional cell.", "The values leave out spin–orbit coupling.", "The remaining notes are on the crystal's structure and ground state.", "Without a U, r²SCAN can turn an insulating oxide or halide with moments into a metal.", "The magnetic orders were compared without spin–orbit coupling, which is strong on Pt, and can change which is lowest.", "r²SCAN can give a metal moments that are too large, or that the real one lacks, and can choose the wrong order."], "caution": "Some of these results are doubtful; see the notes after them.", "values": {"has_imaginary_modes": false, "highest_frequency_cm-1": 706, "optical_frequencies_at_gamma_cm-1": [94, 110, 141, 156, 158, 161, 164, 177, 184, 185, 187, 188, 195, 207, 212, 222, 236, 243, 252, 280, 286, 292, 302, 305, 314, 316, 318, 325, 328, 332, 336, 352, 360, 374, 376, 392, 397, 410, 414, 419, 419, 425, 428, 441, 457, 513, 547, 552, 583, 610, 611, 621, 625, 634, 645, 671, 700], "frequencies_at_zone_boundary_cm-1": {"q = (0, 0, 1/2)": [68, 68, 77, 77, 123, 123, 148, 148, 164, 164, 175, 175, 187, 187, 192, 192, 210, 210, 235, 235, 240, 240, 272, 272, 295, 295, 305, 305, 319, 319, 329, 329, 352, 352, 361, 361, 368, 368, 389, 389, 415, 415, 422, 422, 428, 428, 432, 432, 534, 534, 580, 580, 604, 604, 616, 616, 628, 628, 700, 700], "q = (1/2, 0, 0)": [84, 97, 101, 104, 116, 118, 130, 133, 136, 149, 165, 188, 188, 190, 198, 199, 199, 213, 223, 226, 232, 243, 269, 290, 294, 297, 301, 303, 322, 327, 327, 335, 354, 356, 361, 364, 371, 373, 390, 397, 402, 404, 408, 413, 426, 436, 442, 456, 575, 576, 586, 586, 588, 595, 595, 595, 634, 637, 705, 706], "q = (1/2, 1/2, 1/2)": [87, 87, 102, 102, 134, 134, 144, 144, 154, 154, 156, 156, 160, 160, 176, 176, 201, 201, 221, 221, 249, 249, 284, 284, 294, 294, 298, 298, 312, 312, 347, 347, 354, 354, 357, 357, 379, 379, 392, 392, 404, 404, 426, 426, 445, 445, 454, 454, 531, 531, 568, 568, 617, 617, 628, 628, 639, 639, 675, 675], "q = (0, 1/2, 1/2)": [88, 88, 103, 103, 117, 117, 137, 137, 143, 143, 171, 171, 190, 190, 200, 200, 210, 210, 226, 226, 252, 252, 276, 276, 289, 289, 311, 311, 322, 322, 336, 336, 346, 346, 363, 363, 378, 378, 378, 378, 412, 412, 412, 412, 426, 426, 443, 443, 566, 566, 585, 585, 587, 587, 592, 592, 634, 634, 706, 706], "q = (0, 1/2, 0)": [90, 90, 102, 102, 120, 120, 141, 141, 157, 157, 166, 166, 172, 172, 193, 193, 204, 204, 226, 226, 260, 260, 282, 282, 287, 287, 305, 305, 311, 311, 340, 340, 345, 345, 355, 355, 371, 371, 397, 397, 406, 406, 415, 415, 425, 425, 449, 449, 551, 551, 572, 572, 589, 589, 611, 611, 640, 640, 697, 697], "q = (1/2, 0, 1/2)": [92, 92, 96, 96, 123, 123, 130, 130, 153, 153, 165, 165, 187, 187, 192, 192, 210, 210, 221, 221, 237, 237, 274, 274, 301, 301, 312, 312, 318, 318, 326, 326, 344, 344, 367, 367, 373, 373, 390, 390, 396, 396, 416, 416, 442, 442, 449, 449, 565, 565, 572, 572, 586, 586, 613, 613, 639, 639, 698, 698], "q = (1/2, 1/2, 0)": [101, 101, 109, 109, 117, 117, 131, 131, 135, 135, 158, 158, 176, 176, 187, 187, 205, 205, 218, 218, 247, 247, 288, 288, 292, 292, 308, 308, 313, 313, 336, 336, 357, 357, 366, 366, 370, 370, 384, 384, 401, 401, 417, 417, 445, 445, 454, 454, 544, 544, 563, 563, 617, 617, 624, 624, 628, 628, 686, 686]}, "dispersion_cm-1": {"(ζ, 0, 0)": {"ζ = 0": [0, 0, 0, 94, 110, 141, 156, 158, 161, 164, 177, 184, 185, 187, 188, 195, 207, 212, 222, 236, 243, 252, 280, 286, 292, 302, 305, 314, 316, 318, 325, 328, 332, 336, 351, 360, 374, 376, 392, 397, 410, 414, 419, 419, 425, 428, 441, 457, 513, 547, 552, 583, 610, 611, 621, 625, 634, 645, 671, 700], "ζ = 1/4*": [64, 67, 100, 106, 115, 122, 137, 138, 148, 155, 174, 177, 183, 194, 197, 199, 208, 211, 223, 226, 233, 239, 284, 288, 290, 298, 304, 313, 320, 320, 328, 333, 341, 343, 362, 363, 369, 382, 383, 393, 404, 406, 412, 424, 424, 432, 445, 453, 542, 559, 560, 588, 602, 603, 611, 617, 631, 637, 693, 704], "ζ = 1/2": [84, 97, 101, 104, 116, 118, 130, 133, 136, 149, 165, 188, 188, 190, 198, 199, 199, 213, 223, 226, 232, 243, 269, 290, 294, 297, 301, 303, 322, 327, 327, 335, 354, 356, 361, 364, 371, 373, 390, 397, 402, 404, 408, 413, 426, 436, 442, 456, 575, 576, 586, 586, 588, 595, 595, 595, 634, 637, 705, 706]}, "(0, ζ, 0)": {"ζ = 0": [0, 0, 0, 94, 110, 141, 156, 158, 161, 164, 177, 184, 185, 187, 188, 195, 207, 212, 222, 236, 243, 252, 280, 286, 292, 302, 305, 314, 316, 318, 325, 328, 332, 336, 351, 360, 374, 376, 392, 397, 410, 414, 419, 419, 425, 428, 441, 457, 513, 547, 552, 583, 610, 611, 621, 625, 634, 645, 671, 700], "ζ = 1/4*": [50, 55, 86, 100, 113, 130, 148, 150, 154, 165, 166, 171, 175, 189, 191, 203, 203, 206, 220, 237, 244, 257, 281, 285, 293, 296, 301, 311, 314, 319, 331, 333, 336, 338, 357, 359, 370, 385, 387, 395, 406, 409, 415, 417, 425, 428, 446, 454, 531, 548, 562, 571, 606, 609, 612, 616, 636, 643, 683, 701], "ζ = 1/2": [90, 90, 102, 102, 120, 120, 141, 141, 157, 157, 166, 166, 172, 172, 193, 193, 204, 204, 226, 226, 260, 260, 282, 282, 287, 287, 305, 305, 311, 311, 340, 340, 345, 345, 355, 355, 371, 371, 397, 397, 406, 406, 415, 415, 425, 425, 449, 449, 551, 551, 572, 572, 589, 589, 611, 611, 640, 640, 697, 697]}, "(0, 0, ζ)": {"ζ = 0": [0, 0, 0, 94, 110, 141, 156, 158, 161, 164, 177, 184, 185, 187, 188, 195, 207, 212, 222, 236, 243, 252, 280, 286, 292, 302, 305, 314, 316, 318, 325, 328, 332, 336, 351, 360, 374, 376, 392, 397, 410, 414, 419, 419, 425, 428, 441, 457, 513, 547, 552, 583, 610, 611, 621, 625, 634, 645, 671, 700], "ζ = 1/4*": [36, 40, 69, 88, 102, 141, 153, 153, 160, 162, 177, 180, 188, 188, 190, 193, 208, 209, 229, 236, 242, 246, 272, 282, 288, 301, 303, 313, 317, 324, 325, 330, 341, 342, 353, 360, 372, 379, 384, 396, 411, 416, 418, 420, 426, 426, 438, 448, 519, 547, 557, 585, 610, 610, 620, 621, 628, 631, 686, 702], "ζ = 1/2": [68, 68, 77, 77, 123, 123, 148, 148, 164, 164, 175, 175, 187, 187, 192, 192, 210, 210, 235, 235, 240, 240, 272, 272, 295, 295, 305, 305, 319, 319, 329, 329, 352, 352, 361, 361, 368, 368, 389, 389, 415, 415, 422, 422, 428, 428, 432, 432, 534, 534, 580, 580, 604, 604, 616, 616, 628, 628, 700, 700]}}, "density_of_states": {"bin_width_cm-1": 40, "percent_of_modes": [0, 1, 6, 9, 10, 7, 4, 10, 10, 9, 9, 4, 0, 3, 5, 8, 0, 3]}, "mean_frequency_cm-1": 339, "mean_frequency_by_element_cm-1": {"Ca": 198, "Mg": 321, "Pt": 202, "O": 412}, "debye_temperature_of_the_mean_frequency_K": 651, "widest_gap_cm-1": 56, "branch_groups": [{"branches": 22, "range_cm-1": [0, 260], "kinetic_energy_percent": {"Ca": 46, "O": 30, "Pt": 21}}, {"branches": 26, "range_cm-1": [269, 457], "kinetic_energy_percent": {"O": 70, "Mg": 20}}, {"branches": 10, "range_cm-1": [513, 645], "kinetic_energy_percent": {"O": 95}}, {"branches": 2, "range_cm-1": [671, 706], "kinetic_energy_percent": {"O": 95}}], "zero_point_energy_meV_per_atom": 63.1, "vibrational_free_energy_meV_per_atom": {"50 K": 63, "100 K": 62, "200 K": 53, "298 K": 37, "600 K": -49, "1000 K": -220}, "vibrational_entropy_J_per_K_mol_atoms": {"50 K": 0.9, "100 K": 4.2, "200 K": 12.2, "298 K": 19.3, "600 K": 34.6, "1000 K": 46.8}, "isochoric_heat_capacity_J_per_K_mol_atoms": {"50 K": 2.4, "100 K": 7.7, "200 K": 15.7, "298 K": 19.6, "600 K": 23.3, "1000 K": 24.3}, "isochoric_specific_heat_at_298_K_J_per_g_K": 0.495, "mean_on_site_force_constant_N_per_m": {"Ca": 106, "Mg": 156, "Pt": 758, "O": 185}, "rms_displacement_along_one_axis_at_298_K_Å": {"Ca": 0.086, "Mg": 0.071, "Pt": 0.055, "O": 0.083}, "rms_displacement_along_one_axis_at_0_K_Å": {"Ca": 0.049, "Mg": 0.049, "Pt": 0.026, "O": 0.057}, "rms_displacement_by_axis_at_298_K_Å": {"Ca": {"a": 0.087, "b": 0.082, "c": 0.087}, "Mg": {"a": 0.073, "b": 0.072, "c": 0.071}, "Pt": {"a": 0.055, "b": 0.055, "c": 0.054}, "O": {"a": 0.083, "b": 0.083, "c": 0.083}}}, "structure": {"cell": {"a": 5.389, "b": 5.566, "c": 9.383, "beta": 125.02}, "sites": [["Ca", "4e", 0.262, 0.0571, 0.7483], ["Mg", "2a", 0, 0, 0], ["Pt", "2d", 0.5, 0, 0.5], ["O", "4e", 0.1639, 0.027, 0.2559], ["O", "4e", 0.2531, 0.6964, 0.0462], ["O", "4e", 0.3576, 0.2105, 0.0497]], "relaxed_in": "r²SCAN", "starting_structure": "a calculated one from the Alexandria database"}, "ground_state": {"method": "r²SCAN", "program": "dft", "energy_above_hull_meV_per_atom": 51, "magnetic_order": "ferromagnetic"}, "notes_on_the_results": {"notes": ["The zone's boundary is listed only where a wave doubles the cell. The softest mode there has 53% of its kinetic energy on Pt, 24% on O and 19% on Ca, and moves the atoms mostly along a.", "It's calculated as a metal, without LO–TO splitting, so if the real crystal has a gap, the top of each band of modes may be too low.", "The forces are those of its calculated ferromagnetic order at 0 K.", "The remaining notes are on the crystal's structure and ground state.", "By the formula's charges, its Pt has four 5d electrons, and in an octahedron spin–orbit coupling usually leaves such an ion with no moment (J = 0). So the real crystal may well have no moments on Pt, and no order of them. In our tests K₂OsBr₆ and Ba₂YIrO₆ kept their moments even with the coupling, though both are really non-magnetic (Warzanowski et al., doi:10.1103/PhysRevB.108.125120, 2023; and Hammerath et al., arXiv:1707.06027, 2017).", "Spin–orbit coupling takes the ground state's largest spin moment from 0.57 to 0.39 μB."]}, "run_times": {"this_property": ["r²SCAN single point, 145 runs (spin-polarised): from 15 s (20 atoms, 192 k-points) to 3.0 min (40 atoms, 96 k-points) on 16 vCPUs, summing to 3.0 h.", "phonopy, phonon spectrum and thermal properties from given force constants (20 atoms): 3 s on 4 vCPUs (Intel Xeon).", "phonopy, phonon density of states from given force constants (20 atoms): 3 s on 4 vCPUs (Intel Xeon).", "phonopy, phonon dispersion from given force constants (20 atoms): 2 s on 4 vCPUs (Intel Xeon).", "Together these used 47 vCPU-hours."]}}